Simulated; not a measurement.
{"formula": "Fe5Rh6Zn", "space_group": "Immm", "property": "magnetic ground state among collinear orders", "method": {"name": "r²SCAN", "program": "dft", "known_error": "On metals of V to Ni other than oxides and halides in our tests, it told rightly whether a magnet has a net moment or is an antiferromagnet in 82 of 96, made strong magnets' net moments 14% too large on average, and gave moments to 13 of 22 that have no magnetic order. Its competing phases and elements may have used any of our builds. Put on one zero, their energies agreed within 0.13 meV per atom in nine of ten, but about one magnetic run in fifty ended in another state."}, "notes": ["The moments are spins alone, and a site's is that within a sphere whose radius is about 0.4 of its atom's shortest bond.", "A label such as Fe1 counts that element's sites, in the structure's order.", "Moments that are too large can reverse the polarisation's sign, as they do in iron.", "r²SCAN puts the magnetic metals Cr, Fe and Co too low in energy beside many of their compounds, so one that has been made can seem unstable, most of all where that element is among its competing phases.", "In our tests r²SCAN made most magnetic metals' net moments too large, a few by over half. A weak moment can be several times too large, and even a large one may not be real."], "caution": "Some of these results are doubtful; see the notes after them.", "structure": {"cell": {"a": 4.237, "b": 5.972, "c": 12.701}, "sites": [["Fe", "2a", 0, 0, 0], ["Fe", "4i", 0, 0, 0.3346], ["Fe", "4j", 0.5, 0, 0.1664], ["Rh", "4h", 0, 0.2533, 0.5], ["Rh", "8l", 0, 0.2483, 0.1684], ["Zn", "2d", 0.5, 0, 0.5]], "relaxed_in": "r²SCAN", "starting_structure": "a calculated one from the Alexandria database"}, "values": {"magnetic_order": "ferromagnetic", "kind_of_order_is_decided_in_this_method": true, "net_moment_μB_per_formula_unit": 22.66, "magnetisation_T": 1.64, "site_moments_μB": {"Fe1": 3.46, "Fe2": 3.45, "Fe3": 3.47, "Rh1": 0.95, "Rh2": 1.03, "Zn": -0.04}, "spin_polarisation_at_fermi_level_percent": -72, "list_of_orders": [{"order": "parallel spins", "energy_meV_per_magnetic_atom": 0}, {"order": "spins opposed in all of the Fe2–Fe3 pairs at 2.99 Å and all of the Fe1–Fe3 pairs at 2.99 Å", "energy_meV_per_magnetic_atom": 96}, {"order": "spins opposed in none of the Fe2–Fe3 pairs at 2.99 Å and 1/4 of the Fe1–Fe3 pairs at 2.99 Å", "energy_meV_per_magnetic_atom": 112}]}, "ground_state": {"method": "r²SCAN", "program": "dft", "energy_above_hull_meV_per_atom": 3}, "notes_on_the_results": {"notes": ["By their coarse meshes of k-points, the list's energies can be several meV off.", "The polarisation is averaged over about 0.1 eV, and is negative since it favours the minority spin.", "This is the lowest state found from 25 collinear starts. The list's distances and energies, per Fe, are from rougher runs with fewer k-points, on the structure relaxed from parallel spins. With the two compared states relaxed and with the full k-points, the best other state lies 92 meV per Fe higher. The list leaves out further states, from +115 up.", "The ground state leaves out spin–orbit coupling, which is strong on Rh, and can change or remove the moments, and with them the order and any gap."]}}